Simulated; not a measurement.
{"step": "cyclo[CH(O)CHCHCHCHCH]* → C6H6* + O*", "abbreviations": {"C6H6": "benzene, C6H6"}, "face": "Rh(111)", "about": "Part of a network of reactions for the thermal atomic layer deposition of Rh on itself. The slab was cut from the crystal at rev-vdW-DF2's lattice (a = 3.811 Å), and is 6.6 Å thick, with its lowest 50% of atoms held. In rev-vdW-DF2's tests of this slab with Cl, CO and an adatom, a finer k-mesh than the energies' moved an energy of adsorption by up to 0.01 eV (0.6%), a wider cell (where the site was the same) by 0.04 eV (2.1%), and more held layers by 0.06 eV (3.0%), where the percentages are of those energies' mean size. The clean slab has no moment in rev-vdW-DF2, but r²SCAN+rVV10 has a magnetic state that is 3 meV an atom lower, which isn't used.", "method": "Plane-wave PAW DFT in our DFT code. rev-vdW-DF2 made the structures and vibrations, from starts that learned potentials proposed, and r²SCAN+rVV10, optB88-vdW and RPBE are single points on those structures. optB88-vdW is close kin to rev-vdW-DF2, so their agreement shows little, and RPBE has no dispersion, so it binds large fragments too weakly. A star marks what is adsorbed. Each fragment is alone in its cell on a clean face, where a film that grows is crowded and rough. Energies are electronic, with no zero-point energy unless they say so. The slab is Rh64, with its lowest 32 atoms held, in a cell of 1.01 nm² by 22.5 Å, with a dipole correction. Its k-mesh is 2×2 shifted for structures and 3×3 shifted for energies, which are extrapolated from a Gaussian smearing of 0.2 eV. Each energy had a search for lower electronic states. rev-vdW-DF2's also tested for a magnet, and the other methods have spin only where it found one. Wavenumbers are with the slab held still, so by the reduced mass the stretch of a bond to one of its atoms is too low, by up to about half where that atom is much the lighter. Reactants and products are each at their lowest found, and apart, from runs that aren't among those timed here. Atoms count as bonded within 1.22 times the sum of their covalent radii plus 0.1 Å, and hollows of different stacking aren't told apart.", "search": "The learned potential PET-MAD began 18 scans and 40 guesses with the bonds half made, and refined the lowest, which it also tried at 24 other places. Another learned potential climbed from 32 copies of the lowest tops. DFT tried 3 of the lowest paths, and a lower one may exist. Moves between sites and conformers are taken to be faster than the step. One calculator jumped between all these structures, which is the likely cause of any warning on its trajectory's energy.", "known_errors": ["Against 15 barriers of small molecules on Ru, Rh, Ir and NiAl, derived from measurements (three are those of functionals that match molecular beams, one of them RPBE), the mean absolute error was 0.41 eV (46% of the mean size) in rev-vdW-DF2, 0.50 (55%) in r²SCAN+rVV10, 0.35 (39%) in optB88-vdW and 0.16 (18%) in RPBE. On average rev-vdW-DF2 put the 7 from the gas 0.56 eV (77%) too low, the 5 splittings on the surface 0.29 eV (31%) too low and the 3 recombinations 0.28 eV (22%) too high. In rev-vdW-DF2, 29 differences between them of over 0.2 eV (0.87 on average) were 58% off, and 86% had the right sign. So rev-vdW-DF2 missed our pass mark (0.2 eV and 25%, with differences under 50% off and 85% right in sign). RPBE met it. Trends between faces are barely tested. No measured case had a halogen, a precursor or a large ligand, or was on Mo or a silicide.", "A random 162 steps were searched again on PET-MAD alone, about three times as hard and from another seed. In rev-vdW-DF2 its top was over 0.1 eV lower (about 14% of a typical barrier) in 24, and that much higher in 11. Only 10 of the lower ones were converged saddles that lead to the products, and those were at most 0.5 eV lower.", "As a test of the program alone, VASP made r²SCAN+rVV10 single points on the same structures for 1099 steps of smaller fragments without spin. Its barriers differed from our DFT code's by a mean 0.004 eV (0.6% of their mean size), and by at most 0.03."], "outcome": "The top is a saddle that was converged on DFT's forces, with a negative curvature along its mode. DFT relaxations from its two sides gave the structures before and after it. Those could stop at 0.05 eV/Å, so either may be a shelf and no true minimum.", "top_above_the_reactants_eV": {"rev-vdW-DF2": 0.68, "r²SCAN+rVV10": 0.7, "optB88-vdW": 0.68, "RPBE": 0.79, "range": "0.11 eV, 15% of their mean size (0.02 eV without RPBE)"}, "reaction_energy_eV": {"rev-vdW-DF2": -1.0, "r²SCAN+rVV10": -1.07, "optB88-vdW": -0.98, "RPBE": -0.92, "range": "0.15 eV, 15% of their mean size (0.09 eV without RPBE)", "signs": "agree"}, "rates": {"about": "By transition-state theory, at kT/h over the highest in free energy of the top and the two sides, with no tunnelling, diffusion or count of equivalent paths. Where two fragments meet, a constant is per site, and is to be multiplied by both coverages. The adsorbate's atoms vibrate harmonically on a rigid slab, with imaginary modes and those under 50 cm⁻¹ raised to that, which understates the entropy of what is loosely bound.", "°C": [200, 300, 400], "forward": {"rev-vdW-DF2_zero_point_change_to_the_top_eV": -0.04, "rev-vdW-DF2_prefactor_over_the_top_at_300_°C_per_s": "6.5e+12", "log10_rate_constant_per_s": {"rev-vdW-DF2": [5.9, 7.1, 8.0], "r²SCAN+rVV10": [5.7, 7.0, 7.9], "optB88-vdW": [5.9, 7.2, 8.1], "RPBE": [4.8, 6.2, 7.2], "range": [1.1, 1.0, 0.9], "range_without_RPBE": [0.2, 0.2, 0.2]}}, "backward": {"rev-vdW-DF2_zero_point_change_to_the_top_eV": 0.0, "rev-vdW-DF2_prefactor_over_the_top_at_300_°C_per_s": "6.1e+12", "log10_rate_constant_per_s": {"rev-vdW-DF2": [-5.1, -2.0, 0.2], "r²SCAN+rVV10": [-6.1, -2.8, -0.4], "optB88-vdW": [-4.9, -1.8, 0.4], "RPBE": [-5.4, -2.2, 0.0], "range": [1.2, 1.0, 0.8], "range_without_RPBE": [1.2, 1.0, 0.8]}}}, "in_rev-vdW-DF2": {"apart": {"cyclo[CH(O)CHCHCHCHCH]*": "O to 1 Rh; C to 1 Rh (×5)", "C6H6*": "C to 1 Rh (×6)", "O*": "O to 3 Rh"}, "along_the_path": {"before": {"eV_against_the_top_on_the_structures_mesh": -0.64, "parting_O1–C2_Å": 1.41, "bonded": "O to 1 Rh; C to 1 Rh (×5)"}, "top": {"eV_against_the_top_on_the_structures_mesh": 0.0, "parting_O1–C2_Å": 1.85, "bonded": "O to 3 Rh; C to 1 Rh (×5)"}, "after": {"eV_against_the_top_on_the_structures_mesh": -1.5, "parting_O1–C2_Å": 2.9, "bonded": "O to 3 Rh; C to 1 Rh (×6)"}}, "at_the_top": {"bonds_to_the_slab_Å": {"O1–Rh(s)": [2.0, 2.1, 2.14], "C4–Rh(s)": [2.18], "C6–Rh(s)": [2.18], "C8–Rh(s)": [2.18], "C10–Rh(s)": [2.17], "C12–Rh(s)": [2.19]}, "own_bonds_Å": {"C2–C4": 1.46, "C4–C6": 1.47, "C6–C8": 1.43, "C8–C10": 1.46, "C2–C12": 1.46, "C10–C12": 1.44}, "bader_charge_e": -0.68, "bader_charges_e": {"O1": -0.79, "C2": 0.15, "C4": -0.07, "C6": -0.07, "C8": -0.07, "C10": -0.07, "C12": -0.07}, "work_function_eV": {"clean": 5.43, "with_it": 4.3}, "d_band_centre_of_the_bonded_atoms_when_clean_eV": -1.77, "largest_move_of_a_slab_atom_Å": 0.23, "wavenumbers_cm-1": "424i 119 148 166 270 305 341 368 419 443 483 536 556 619 787 817 839 848 863 900 927 933 978 1041 1089 1111 1134 1292 1298 1359 1367 1390 1418 3024 3035 3039 3052 3065 3068", "structure_Å": "O1 0.00 0.00 1.38; C2 0.70 -1.23 2.58; H3 0.38 -0.60 3.42; C4 -0.10 -2.40 2.24; H5 -1.13 -2.40 2.63; C6 0.54 -3.71 2.19; H7 -0.05 -4.57 2.52; C8 1.97 -3.81 2.19; H9 2.44 -4.73 2.56; C10 2.77 -2.59 2.19; H11 3.81 -2.68 2.50; C12 2.14 -1.30 2.33; H13 2.74 -0.48 2.71; Rh(s) 1.27 0.69 0.00; Rh(s) -0.17 -1.75 0.16; Rh(s) -1.50 0.65 0.06; Rh(s) 1.24 -4.08 0.16; Rh(s) 2.63 -1.68 0.23"}}, "run_times": ["a search for a fragment's poses with the learned potential PET-MAD (77 atoms): 698 s on 16 vCPUs (AMD EPYC).", "a search for a step's saddles with the learned potential PET-MAD (77 atoms): 992 s on 16 vCPUs (AMD EPYC).", "rev-vdW-DF2 search for a saddle and its ends in our DFT code, with the learned potential PET-MAD choosing the steps (77 atoms): 1,114 s on 16 vCPUs (Intel Xeon).", "rev-vdW-DF2 relaxation of a slab in our DFT code (64 atoms): 27 s on 16 vCPUs (AMD EPYC).", "rev-vdW-DF2 single point on a slab in our DFT code, with a search for lower electronic states, 3 runs (64 to 77 atoms): 21 to 254 s each on 16 vCPUs (AMD EPYC).", "r²SCAN+rVV10 single point on a slab in our DFT code, with a search for lower electronic states, 2 runs (64 to 77 atoms): 103 to 326 s each on 16 vCPUs (AMD EPYC, Intel Xeon).", "optB88-vdW single point on a slab in our DFT code, with a search for lower electronic states, 2 runs (64 to 77 atoms): 43 to 63 s each on 16 vCPUs (AMD EPYC, Intel Xeon).", "RPBE single point on a slab in our DFT code, with a search for lower electronic states, 2 runs (64 to 77 atoms): 26 to 36 s each on 16 vCPUs (AMD EPYC).", "searches for saddles and their ends with a learned potential, and not DFT (77 atoms): 5 s on one shared H100.", "rev-vdW-DF2 force constants of an adsorbate by finite differences in our DFT code, 3 runs (77 atoms): 394 to 798 s each on 16 vCPUs (AMD EPYC, Intel Xeon)."]}